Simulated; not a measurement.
{"formula": "Mo2CrPd8", "space_group": "C2/m", "property": "plasma frequency and Fermi velocity", "method": {"name": "r²SCAN", "program": "The DFT code and BoltzTraP2 26.3.1", "known_error": "In our tests on 28 metals, its plasma frequencies missed the measured ones by 13% in the median and were mostly too high, most of all in the magnets Fe and FeSn, at 1.7 and 2.6 times the measured."}, "notes": ["The sums over the Fermi surface are at 300 K, without spin–orbit coupling. The plasma frequency is Drude's, unscreened. All electrons are taken to have one mean free path λ, which isn't calculated. Correlations that make electrons heavier are left out.", "These are the figures of the magnetic order that is given, and can change much with that order.", "The remaining notes are on the crystal's structure and ground state.", "r²SCAN puts the magnetic metals Cr, Fe and Co too low in energy beside many of their compounds, so one that has been made can seem unstable, most of all where that element is among its competing phases.", "r²SCAN can give a metal moments that are too large, or that the real one lacks, and can choose the wrong order."], "caution": "Some of these results are doubtful; see the notes after them.", "values": {"plasma_frequency_eV": 2.35, "rms_fermi_velocity_1e5_m_per_s": 2.04, "resistivity_times_mean_free_path_1e-16_ohm_m2": 20.0, "lowest_plasma_frequency_eV": 2.24, "highest_plasma_frequency_eV": 2.43, "resistivity_times_mean_free_path_along_best_axis_1e-16_ohm_m2": 19.2, "resistivity_times_mean_free_path_along_worst_axis_1e-16_ohm_m2": 21.3}, "structure": {"cell": {"a": 14.171, "b": 3.881, "c": 6.162, "beta": 104.74}, "sites": [["Mo", "4i", 0.2715, 0, 0.375], ["Cr", "2a", 0, 0, 0], ["Pd", "4i", 0.0925, 0, 0.4522], ["Pd", "4i", 0.1825, 0, 0.9132], ["Pd", "4i", 0.3619, 0, 0.8151], ["Pd", "4i", 0.4528, 0, 0.2701]], "relaxed_in": "r²SCAN", "starting_structure": "a calculated one from the Alexandria database"}, "ground_state": {"method": "r²SCAN", "program": "dft", "energy_above_hull_meV_per_atom": 26, "magnetic_order": "antiferromagnetic"}, "notes_on_the_results": {"notes": ["The plasma frequency is 2.43 eV at 26° from c, 2.38 along b and 2.24 at 16° from [101], with a root mean square of 2.35. On their own k-mesh, these sums have 0.76 states per eV and atom at the Fermi level.", "The resistivity times λ is 19.2 × 10⁻¹⁶ Ω m² at 19° from c, 19.7 along b and 21.3 at 19° from the normal to the bc plane, with a harmonic mean of 20.0.", "A check of the slopes at some points suggests that the interpolation makes the plasma frequency about 3% too low."]}, "run_times": {"this_property": ["r²SCAN single point with band energies, 53 runs (22 atoms, 288 k-points, spin-polarised): from 1.7 min (bands at 122 k-points) to 5.0 min (bands at 252 k-points) on 16 vCPUs, summing to 2.3 h.", "BoltzTraP2, band interpolation and Boltzmann transport, 4 runs (22 atoms, 26 bands): from 5 s (122 irreducible k-points) to 41 s (2,466 irreducible k-points) on 4 vCPUs (Intel Xeon), summing to 61 s.", "BoltzTraP2, band interpolation and Boltzmann transport (22 atoms, 26 bands, 7,044 irreducible k-points): 2.0 min on 32 vCPUs (Intel Xeon).", "Together these used 37 vCPU-hours."]}}